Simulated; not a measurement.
{"formula": "C6H9KO8", "space_group": "P2_1", "property": "spontaneous polarisation and its reversal", "method": {"name": "r²SCAN+rVV10, by the Berry phase along a path from a relaxed non-polar structure, at 0 K", "program": "The DFT code, with our own scripts for that structure, the path, the branch and the barrier", "known_error": "No measurement tests this route's polarisation, but those of 22 ferroelectric phases were typically 28% from the measured ones in our tests."}, "notes": ["The polarisation by this route is the change from the reference, a non-polar structure halfway to the reversed crystal, on the one branch that the Berry phase follows over 8 points of a path from there to the crystal, which are interpolated and not relaxed. It is the charge that this route carries, and one that moves other atoms, or turns whole molecules, can give another size or the opposite sign.", "Protons move on this route. One that turns whole molecules or groups right over isn't tried, and may be far easier, with a polarisation of another size or the opposite sign.", "The reference was relaxed with its symmetry held, and is given with its own axes, origin and order of sites.", "The reference is the top of the path. Another route could be easier.", "Of six far references that were found, DFT was given only the one that a learned potential, PET-OMat, chose after relaxing each itself. No value here is the potential's.", "References were sought only in the crystal's primitive cell. An antipolar order that needs a larger cell wasn't tried, and could lie far lower, even below the crystal.", "The remaining notes are on the crystal's structure and ground state.", "The gap in r²SCAN+rVV10 is typically 20 to 30% too narrow, by our tests."], "caution": "Some of these results are doubtful; see the notes after them.", "values": {"spontaneous_polarisation_μC_per_cm2": null, "switching_barrier_upper_bound_meV_per_atom": 243, "polar_well_depth_upper_bound_meV_per_atom": 243, "ideal_switching_field_upper_bound_MV_per_cm": null, "polarisation_by_this_route_μC_per_cm2": 0.7, "its_components_along_the_axes_μC_per_cm2": {"b": -0.7}, "quanta_between_branches_μC_per_cm2": {"b": 40.7}, "shifts_along_the_polarisation_Å": {"K": 0.08, "H1": -0.1, "H2": 0.09, "H3": 0.08, "H4": 0.0, "H5": 0.03, "H6": 0.03, "H7": -0.12, "H8": -0.14, "H9": -0.01, "C1": 0.04, "C2": -0.16, "C3": 0.04, "C4": 0.08, "C5": -0.07, "C6": 0.1, "O1": 0.1, "O2": -0.12, "O3": 0.04, "O4": 0.13, "O5": 0.02, "O6": -0.01, "O7": -0.23, "O8": 0.07}, "reference_band_gap_eV": 1.98, "reference_energy_above_the_crystal_meV_per_atom": 243, "reference_structure": {"space_group": "P2_1/m", "cell": {"a": 4.58, "b": 10.721, "c": 8.785, "beta": 93.19}, "sites": [["K", "2e", 0.1545, 0.25, 0.7853], ["H", "2a", 0, 0, 0], ["H", "2e", 0.1303, 0.25, 0.2311], ["H", "2e", 0.7078, 0.25, 0.476], ["H", "4f", 0.0639, 0.0973, 0.4017], ["H", "4f", 0.3137, 0.6575, 0.8459], ["H", "4f", 0.3161, 0.0237, 0.6096], ["C", "4f", 0.3508, 0.015, 0.1527], ["C", "4f", 0.4084, 0.186, 0.344], ["C", "4f", 0.4291, 0.6032, 0.7632], ["O", "4f", 0.1964, 0.0674, 0.0443], ["O", "4f", 0.2176, 0.5315, 0.6792], ["O", "4f", 0.2593, 0.1258, 0.4491], ["O", "4f", 0.3358, 0.594, 0.1944]]}}, "structure": {"cell": {"a": 4.742, "b": 10.689, "c": 8.313, "beta": 90.95}, "sites": [["K", "2a", 0.1667, -0.0001, 0.2829], ["H", "2a", -0.014, 0.864, 0.8884], ["H", "2a", 0.0549, 0.2488, 0.5184], ["H", "2a", 0.1459, 1, 0.7241], ["H", "2a", 0.136, 0.1603, 0.9317], ["H", "2a", 0.253, 0.7782, 0.0785], ["H", "2a", 0.2708, 0.5968, 0.3298], ["H", "2a", 0.3808, 0.2446, 0.1315], ["H", "2a", 0.3547, 0.5201, 0.0418], ["H", "2a", 0.4216, 0.4152, 0.3943], ["C", "2a", 0.2797, 0.7689, 0.6368], ["C", "2a", 0.3041, 0.9586, 0.8053], ["C", "2a", 0.3777, 0.6505, 0.2369], ["C", "2a", 0.4024, 0.2344, 0.6794], ["C", "2a", 0.4806, 0.8665, 0.7063], ["C", "2a", 0.4793, 0.0622, 0.8827], ["O", "2a", 0.1177, 0.815, 0.5245], ["O", "2a", 0.1686, 0.894, 0.9321], ["O", "2a", 0.1679, 0.722, 0.1572], ["O", "2a", 0.2538, 0.1775, 0.5714], ["O", "2a", 0.2738, 0.6616, 0.6892], ["O", "2a", 0.3085, 0.1321, 0.9894], ["O", "2a", 0.3039, 0.3102, 0.2012], ["O", "2a", 0.3771, 0.3449, 0.7201]], "relaxed_in": "r²SCAN+rVV10", "starting_structure": "a measured one from the Crystallography Open Database"}, "ground_state": {"method": "r²SCAN+rVV10", "program": "dft", "energy_above_hull_meV_per_atom": 153, "magnetic_order": "none"}, "notes_on_the_results": {"notes": ["The polarisation is given as this route's and not as the crystal's, since the route breaks covalent bonds of C, and so doesn't show that a field could reverse the crystal.", "The shifts of the crystal's sites run from the reference to the crystal, and are measured from the mean of the O atoms. The largest shift in any direction is 0.65 Å, of H.", "No switching field is given, since the polarisation is under 1 μC/cm².", "The path has a gap at every point that was calculated.", "The search went on to far references, which take a large shear, or a shift of over 1.2 Å for some atom or 0.56 Å as a root mean square, but any that DFT was given couldn't be relaxed, or changed too far as it relaxed."]}, "run_times": {"this_property": ["r²SCAN+rVV10 relaxation, 5 runs (48 atoms): from 12 s (24 k-points, 2 steps) to 79 s (45 k-points, 30 steps) on 16 vCPUs (AMD EPYC), summing to 3.1 min.", "r²SCAN+rVV10 single point with band energies, 2 runs (48 atoms, 36 k-points): 13 s (bands at 49 k-points) and 21 s (bands at 80 k-points) on 16 vCPUs.", "r²SCAN+rVV10 single point with Berry-phase polarisation, 8 runs (48 atoms, 84 k-points): 17 to 23 s each on 16 vCPUs (AMD EPYC), summing to 2.6 min.", "The learned potential PET-OMat, screening of polarisation-switching paths (48 atoms, 6 paths): 4.8 min on 4 vCPUs (AMD EPYC).", "Together these used 2.0 vCPU-hours."]}}